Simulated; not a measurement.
{"formula": "LaMnC", "space_group": "P4/nmm", "property": "Bader charges", "method": {"name": "r²SCAN+rVV10, with Bader's analysis of the density", "program": "our DFT code", "known_error": "In our tests on over 100 crystals, our DFT code's and VASP's mean charges of an element differed by 0.01 e in the median, and by about 0.3 e at most, in perchlorates, where our DFT code's match a calculation with all the electrons."}, "notes": ["A Bader charge is not an oxidation state: in a salt it's usually smaller, and in an alloy it also counts how the atoms share the space.", "Our own script averages the atoms' charges, and gives any maximum of the density on a bond between two like atoms of a non-metal or metalloid to those atoms.", "Electrons between the atoms, as in an electride, count as an atom's unless the density has a maximum there.", "The remaining notes are on the crystal's structure and ground state.", "r²SCAN+rVV10 can give a metal moments that are too large, or that the real one lacks, and can choose the wrong order."], "caution": "The crystal's structure or ground state is in some doubt; see the notes after the results.", "structure": {"origin_choice": 2, "cell": {"a": 3.416, "c": 8.945}, "sites": [["La", "2c", 0.25, 0.25, 0.2899], ["Mn", "2a", 0.75, 0.25, 0], ["C", "2c", 0.25, 0.25, 0.8754]], "relaxed_in": "r²SCAN+rVV10", "starting_structure": "a calculated one from the Alexandria database"}, "values": {"mean_charges_e": {"La": 0.96, "Mn": 0.7, "C": -1.65}, "mean_basin_volumes_Å3": {"La": 29.1, "Mn": 9.4, "C": 13.8}}, "ground_state": {"method": "r²SCAN+rVV10", "program": "our DFT code", "energy_above_hull_meV_per_atom": 50, "magnetic_order": "ferromagnetic", "kind_of_order_is_decided_in_this_method": false}, "notes_on_the_results": {"notes": ["The remaining notes are on the crystal's structure and ground state.", "The magnetic order is undecided, since the lowest states are too close to rank with confidence."]}, "run_times": {"this_property": ["Our DFT code, r²SCAN+rVV10 single point with Bader charges (6 atoms, 800 k-points, spin-polarised): 87 s on 4 vCPUs (Intel Xeon)."]}}